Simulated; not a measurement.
{"formula": "CdGaON", "space_group": "Pca2_1", "property": "dielectric response", "method": {"name": "r²SCAN perturbation theory, at 0 K", "program": "dft", "known_error": "In our tests against measurements, in r²SCAN, electronic permittivities of main-group and closed-shell compounds were typically 4% too high (65 crystals), and static ones under 20 were 4% off (85, mostly measured at room temperature)."}, "notes": ["In our tests on crystals that have gaps under 1.5 eV and no Pb or Bi, the electronic permittivity was up to 40% off.", "The indices and the reflectance, at normal incidence, hold well below the gap and above the vibrations, and the polarisability is by Clausius and Mossotti's relation. A single permittivity is a mean over directions, and the single index and the reflectance follow from the mean electronic permittivity. The principal indices are listed lowest first, and the birefringence is their spread.", "Tensors have x along a and y in the plane of a and b, and a Born tensor is that of the atom at its site's listed position, with a row for each direction of the field.", "The listed frequencies are harmonic, at Γ and transverse, with each degenerate set given once. Stability away from Γ wasn't calculated.", "The static permittivity is for a cell that keeps its shape, so it leaves out any part from a piezoelectric strain.", "The remaining notes are on the crystal's structure and ground state.", "The gap of an oxide of Zn, Cd, In or tetravalent Sn in r²SCAN is often half the real one."], "caution": "Some of these results are doubtful; see the notes after them.", "structure": {"cell": {"a": 5.803, "b": 6.92, "c": 5.347}, "sites": [["Cd", "4a", 0.0711, 0.1448, 0], ["Ga", "4a", 0.0909, 0.6051, 0.0097], ["O", "4a", 0.0479, 0.1516, 0.4268], ["N", "4a", 0.1042, 0.5937, 0.3694]], "relaxed_in": "r²SCAN", "starting_structure": "a calculated one from the Open Quantum Materials Database"}, "values": {"static_permittivity": 11.3, "electronic_permittivity": 5.7, "ionic_permittivity": 5.6, "refractive_index": 2.39, "principal_refractive_indices": [2.375, 2.388, 2.402], "birefringence": 0.027, "reflectance_below_the_gap": 0.168, "electronic_polarisability_Å3_per_formula_unit": 7.82, "static_permittivity_tensor": [[11.0, 0, 0], [0, 10.1, 0], [0, 0, 12.8]], "electronic_permittivity_tensor": [[5.77, 0, 0], [0, 5.64, 0], [0, 0, 5.7]], "born_charges_e": [{"site": "Cd", "mean": 2.3, "tensor": [[2.2, 0.03, 0.03], [0, 2.49, -0.01], [-0.02, 0.05, 2.2]]}, {"site": "Ga", "mean": 2.68, "tensor": [[2.73, -0.03, -0.14], [0.09, 2.47, 0.09], [0.06, -0.08, 2.83]]}, {"site": "O", "mean": -2.46, "tensor": [[-2.28, 0.2, 0.07], [0.17, -2.87, -0.08], [0.09, -0.1, -2.24]]}, {"site": "N", "mean": -2.51, "tensor": [[-2.66, -0.19, -0.07], [-0.23, -2.09, 0.13], [-0.07, 0.1, -2.79]]}], "infrared_active_frequencies_cm-1": [73, 82, 92, 105, 127, 128, 132, 135, 183, 197, 213, 223, 229, 284, 297, 306, 327, 349, 373, 373, 418, 472, 478, 491, 549, 564, 570, 602, 605, 643, 649, 698, 700], "permittivity_that_each_adds": [0.07, 0.0, 0.0, 0.24, 0.06, 0.01, 0.18, 0.09, 0.0, 0.07, 0.03, 0.01, 0.01, 0.0, 1.33, 0.0, 0.0, 0.64, 0.05, 0.32, 0.34, 1.01, 0.2, 0.15, 0.0, 0.0, 0.0, 0.41, 0.34, 0.0, 0.01, 0.01, 0.01], "other_optical_frequencies_cm-1": [84, 100, 111, 204, 221, 276, 322, 399, 482, 539, 658, 680], "highest_polar_longitudinal_frequency_cm-1": 704}, "ground_state": {"method": "r²SCAN", "program": "dft", "energy_above_hull_meV_per_atom": 51, "magnetic_order": "none"}, "notes_on_the_results": {"notes": ["The k-mesh may be coarse for the vibrations. It wasn't refined further, since a small error in their forces would change the static permittivity by under 4%.", "The least direct gap is only 0.87 eV in r²SCAN, whose gaps are usually too narrow, so the electronic permittivity and the figures that grow with it may be too large. In our tests r²SCAN's ε∞ was 7% above measurement in GaAs, but 29% in Cu₂O, whose band edge has d states.", "Of the 5.60 that the ions add to the mean permittivity, 1.33 comes from the vibration at 297 cm⁻¹ (kinetic energy 89% O), 1.01 from that at 472 cm⁻¹ (61% O, 23% N and 16% Ga) and 0.64 from that at 349 cm⁻¹ (92% O). The lowest vibration that adds 0.1 or more is at 105 cm⁻¹ (60% Cd and 33% Ga), and adds 0.24. The polar vibrations' mean frequency, weighted by what each adds and taken over inverse squares, is 267 cm⁻¹. That leaves out those under 105 cm⁻¹, which together add only 0.08.", "The lowest optical vibration's kinetic energy is 72% Cd and 18% Ga, and the highest one's 98% N."]}, "run_times": {"this_property": ["r²SCAN DFPT Γ-point phonons, permittivity and Born charges with their ground state (16 atoms, 120 k-points, 1,188-point k-mesh for the density and further k-points of its own for the field's response): 8.2 min on 16 vCPUs (AMD EPYC)."]}}